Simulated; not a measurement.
{"material": "amorphous SiO₂/largely crystalline HfO₂ with an oxide layer of 75% Ho and 25% Gd", "family": "dipole layers between amorphous silica and largely crystalline hafnia", "design": {"dopant": "Ho", "codopant": "Gd", "share": 25}, "added_cations_1e14_per_cm2": {"Gd": 1.81, "Ho": 5.44}, "method": "Learned potentials made this structure. NEP89 quenched the two films, and PET-MAD relaxed them, and then, with every mass set to 25 u, melted the middle of the stack at 5000 K, held it at 3200 K for 4.5 ps, cooled it to 1400 K in 9 ps and then to 100 K, and relaxed it. r²SCAN in VASP at 420 eV (PAW, Γ point, dipole correction) then relaxed it for up to 12 steps, towards 0.12 eV/Å. Atoms tagged 0 stayed where the potentials put them, and those tagged 2 moved as one body. A threshold shift is the vacuum step of a blank, which is the same stack with a layer of HfO₂, less this stack's. The learned potential is poor for open 4f shells, so it melted Y in place of Gd, and only the DFT relaxation tells the two apart. There Gd is trivalent, with its 4f electrons held in the core, so their levels are left out of the gap. The learned potential is poor for open 4f shells, so it melted Y in place of Ho, and only the DFT relaxation tells the two apart. There Ho is trivalent, with its 4f electrons held in the core, so their levels are left out of the gap. Our DFT code has no PAW file of Eu, Gd or Yb with 4f in the core, so VASP calculated these cells. The undoped ones are our DFT code's.", "check_against_measurements": "This method missed its check: for six elements, differences between mean shifts were 0.32 V off, where 0.25 was allowed and predicting no change gives 0.44. That supports a large change's direction, and not its size. The other quantities are unchecked. Measured with Gd alone, in other stacks: about −0.35 V from a cap of unknown dose, though +0.11 V without the gate's silicon overlayer (Caraveo-Frescas et al., Applied Physics Letters, 2012). No measured shift was compared for Ho.", "limits": "There is no silicon channel, gate metal or fixed charge, and the layer was put at the interface by hand. The potentials have no explicit long-range electrostatics. PET-MAD's energies favour large dipoles more than r²SCAN's do, so it probably exaggerates differences between layers. The slab's free faces can set its gap. The melt's height is fixed by an assumed volume for each oxide, which the added thickness mostly repeats.", "note": "This is one small glass. Its step scatters from glass to glass by 0.6 to 1.2 V, depending on the layer, so only the mean of many is a prediction. A state's shares are of its weight inside VASP's PAW spheres, and another division would give other shares.", "caution": "Some of these results are doubtful; see the notes after them.", "zero_of_the_shifts": "The blank only adds HfO₂ to HfO₂, which should shift nothing, yet its vacuum step lies 0.26 ± 0.05 V from that of the stack with no layer, for an unknown cause. So the zero of these shifts is unsure by about that much, and those from the blank were mostly more negative than the measured ones. This layer's mean shift is negative from the blank and positive from the stack with no layer, so the calculation doesn't show which way it moves a threshold.", "threshold_shift_of_all_cells_V": {"mean": -0.245, "standard_error": 0.076, "cells": 127, "mean_from_the_stack_with_no_layer": 0.015}, "r2SCAN": {"vacuum_step_hafnia_less_silica_eV": -2.157, "slab_gap_eV": 3.714, "highest_filled_state_shares": {"O": 0.92, "Si": 0.0, "Hf": 0.01, "Ho": 0.04, "Gd": 0.03}, "lowest_empty_state_shares": {"O": 0.14, "Si": 0.0, "Hf": 0.86, "Ho": 0.0, "Gd": 0.0}, "threshold_shift_V": -0.229, "largest_force_left_eV_per_angstrom": 0.149, "dopants": {"Gd": {"effective_coordination_number": 5.72, "oxygen_bond_angstrom": 2.33, "share_of_its_oxygens_on_Si": 0.31, "share_of_its_oxygens_on_Hf": 0.54}, "Ho": {"effective_coordination_number": 4.37, "oxygen_bond_angstrom": 2.198, "share_of_its_oxygens_on_Si": 0.58, "share_of_its_oxygens_on_Hf": 0.32}}, "Si_O_Si_bridges": 40, "oxygens_on_one_Si": 16, "O_O_bonds": 0}, "structure_from_the_learned_potentials": {"cell_angstrom": [10.5, 10.5, 29.0], "elements": "O Si Si Si O O O Si O O O Si Si O Si O Si Si Si O Si O O Si O O O Si Si O O O O O Si O O Si O O Si O O O O Si O O Si O O O O Si O Si O O O Si Si O O Si O O O O O O O O Hf O O Hf O O O O Hf O O Hf Hf O Hf O O O Hf O Hf O O O O O Hf O Hf O O O Hf O O Hf O O Hf Hf O O Hf O O O O Hf Hf O O O O Hf O Hf O O Hf O O O Hf O O O Hf O Hf O O Hf O O Ho O O O O Ho O O Ho O Ho O Gd Ho Gd O Ho O", "tags": "11100011111001000110111001011001110001011000001100101011000001110010000121212211121221122211111221212111221211112122221122111122221211222222112111111111111111111111", "positions_angstrom": [[3.562, 3.297, 12.356], [3.622, 4.517, 11.252], [6.401, 7.426, 9.184], [1.159, 3.825, 5.898], [6.919, 7.622, 5.914], [6.469, 1.469, 6.136], [10.024, 4.11, 9.837], [9.247, 0.737, 11.487], [9.662, 0.169, 17.684], [7.723, 0.339, 11.029], [5.637, 3.703, 13.946], [8.874, 3.632, 6.224], [10.361, 4.846, 8.399], [3.956, 10.179, 11.262], [3.841, 4.795, 5.702], [1.033, 4.197, 7.485], [7.846, 0.888, 6.813], [7.139, 1.239, 9.78], [4.68, 10.016, 9.834], [4.77, 3.497, 5.303], [8.915, 3.497, 10.907], [10.025, 0.782, 10.068], [1.312, 4.758, 16.478], [8.081, 8.376, 6.798], [1.217, 0.791, 8.135], [9.417, 2.286, 11.939], [1.856, 8.238, 7.316], [1.502, 3.526, 15.404], [0.64, 10.406, 9.341], [8.982, 2.022, 6.517], [10.392, 9.069, 8.768], [3.137, 3.681, 15.026], [5.479, 8.614, 9.804], [7.206, 6.82, 10.466], [2.26, 1.358, 7.032], [3.602, 4.779, 7.301], [3.718, 9.927, 8.526], [8.232, 0.098, 16.746], [2.317, 4.683, 5.11], [7.647, 2.775, 10.1], [2.532, 9.621, 11.813], [7.567, 8.204, 8.357], [1.594, 2.268, 5.884], [10.159, 4.002, 5.272], [4.715, 6.122, 5.38], [6.066, 3.047, 6.186], [3.773, 3.852, 9.767], [5.57, 0.888, 9.706], [0.318, 7.854, 7.791], [0.245, 6.421, 8.565], [2.677, 8.013, 11.937], [8.157, 9.908, 6.257], [2.242, 6.358, 13.973], [4.162, 3.597, 8.244], [9.639, 10.098, 12.55], [4.174, 2.975, 13.83], [7.372, 3.883, 5.662], [3.384, 2.216, 7.845], [7.768, 0.681, 8.398], [3.17, 9.232, 7.149], [5.41, 7.195, 6.39], [0.499, 3.648, 14.177], [4.87, 5.467, 11.415], [1.911, 6.672, 12.422], [5.585, 6.609, 7.905], [2.811, 0.039, 6.256], [1.584, 9.874, 10.502], [9.612, 7.793, 6.671], [8.996, 4.578, 7.546], [4.389, 8.449, 6.458], [5.712, 3.369, 7.758], [2.257, 5.402, 11.43], [4.257, 10.489, 23.462], [9.839, 6.945, 17.824], [5.729, 10.49, 22.077], [3.124, 10.444, 19.732], [2.964, 8.746, 23.834], [8.249, 6.988, 21.882], [8.23, 1.384, 15.801], [7.12, 8.782, 20.169], [0.651, 1.699, 18.319], [8.253, 3.489, 21.883], [1.816, 8.788, 20.276], [4.257, 3.489, 23.464], [6.841, 5.242, 22.368], [1.876, 7.216, 18.072], [0.6, 5.444, 18.237], [5.724, 6.99, 22.074], [0.158, 1.739, 23.885], [0.158, 8.74, 23.887], [5.779, 1.818, 18.702], [9.718, 5.379, 19.862], [8.685, 3.542, 19.742], [5.374, 2.25, 16.814], [2.072, 5.189, 19.914], [3.004, 10.49, 21.876], [5.405, 8.738, 23.89], [4.294, 8.788, 19.875], [9.509, 3.489, 23.465], [4.668, 6.6, 18.884], [1.591, 5.244, 22.362], [1.72, 1.693, 20.208], [9.652, 1.655, 19.816], [10.268, 3.53, 18.281], [1.594, 1.741, 22.361], [0.473, 6.993, 22.072], [7.172, 7.081, 18.145], [6.844, 1.739, 22.37], [4.306, 1.597, 20.122], [7.153, 1.729, 20.249], [5.645, 8.624, 18.354], [8.538, 7.089, 19.658], [5.729, 3.49, 22.077], [7.213, 5.274, 20.204], [1.593, 8.742, 22.36], [0.478, 10.491, 22.071], [0.156, 5.241, 23.887], [5.402, 5.241, 23.89], [7.384, 3.479, 18.191], [3.124, 3.275, 19.788], [9.507, 6.99, 23.464], [8.255, 10.483, 21.884], [4.9, 3.77, 19.122], [5.533, 6.749, 14.185], [5.755, 5.218, 16.495], [8.477, 10.482, 19.787], [3.002, 3.492, 21.88], [9.512, 10.487, 23.463], [8.215, 5.242, 23.838], [8.218, 1.742, 23.839], [0.457, 8.767, 17.735], [2.962, 5.246, 23.833], [7.178, 0.136, 18.105], [4.144, 1.455, 14.327], [6.842, 8.74, 22.367], [2.997, 6.999, 21.878], [0.476, 3.492, 22.072], [2.965, 1.743, 23.833], [4.254, 6.992, 23.462], [5.406, 1.739, 23.89], [2.988, 7.174, 19.78], [1.791, 10.403, 18.137], [8.215, 8.739, 23.84], [6.07, 5.246, 18.434], [4.575, 0.066, 18.13], [1.245, 1.925, 15.963], [0.35, 0.214, 14.427], [8.037, 9.152, 16.119], [1.942, 10.302, 13.136], [8.194, 5.121, 15.124], [8.192, 7.161, 13.34], [8.951, 7.963, 11.621], [9.647, 8.839, 19.54], [0.269, 6.89, 12.245], [6.525, 5.626, 12.609], [8.535, 4.648, 11.971], [6.995, 3.356, 15.724], [5.055, 8.044, 16.6], [3.539, 1.239, 16.352], [9.814, 5.379, 13.713], [7.17, 7.136, 15.571], [0.598, 9.165, 15.855], [3.948, 6.296, 15.421], [2.517, 2.617, 18.024]]}, "structure_after_r2SCAN": {"cell_angstrom": [10.5, 10.5, 29.0], "elements": "O Si Si Si O O O Si O O O Si Si O Si O Si Si Si O Si O O Si O O O Si Si O O O O O Si O O Si O O Si O O O O Si O O Si O O O O Si O Si O O O Si Si O O Si O O O O O O O O Hf O O Hf O O O O Hf O O Hf Hf O Hf O O O Hf O Hf O O O O O Hf O Hf O O O Hf O O Hf O O Hf Hf O O Hf O O O O Hf Hf O O O O Hf O Hf O O Hf O O O Hf O O O Hf O Hf O O Hf O O Ho O O O O Ho O O Ho O Ho O Gd Ho Gd O Ho O", "tags": "11100011111001000110111001011001110001011000001100101011000001110010000121212211121221122211111221212111221211112122221122111122221211222222112111111111111111111111", "positions_angstrom": [[3.545, 3.491, 12.183], [3.588, 4.696, 11.089], [6.381, 7.442, 9.163], [1.159, 3.825, 5.898], [6.919, 7.622, 5.914], [6.469, 1.469, 6.136], [10.059, 4.082, 9.822], [9.202, 0.736, 11.42], [9.794, 0.22, 17.207], [7.666, 0.367, 11.008], [5.758, 3.796, 13.58], [8.874, 3.632, 6.224], [10.361, 4.846, 8.399], [3.969, 10.272, 11.229], [3.841, 4.795, 5.702], [1.033, 4.197, 7.485], [7.846, 0.888, 6.813], [7.111, 1.27, 9.745], [4.691, 10.055, 9.81], [4.77, 3.497, 5.303], [8.927, 3.479, 10.856], [9.94, 0.792, 9.987], [1.426, 4.757, 16.097], [8.081, 8.376, 6.798], [1.217, 0.791, 8.135], [9.402, 2.269, 11.899], [1.856, 8.238, 7.316], [1.592, 3.523, 15.025], [0.609, 10.434, 9.324], [8.982, 2.022, 6.517], [10.392, 9.069, 8.768], [3.246, 3.495, 14.768], [5.505, 8.656, 9.805], [7.244, 6.827, 10.405], [2.26, 1.358, 7.032], [3.602, 4.779, 7.301], [3.718, 9.927, 8.526], [8.354, 0.184, 16.285], [2.317, 4.683, 5.11], [7.638, 2.802, 10.058], [2.544, 9.754, 11.789], [7.567, 8.204, 8.357], [1.594, 2.268, 5.884], [10.159, 4.002, 5.272], [4.715, 6.122, 5.38], [6.066, 3.047, 6.186], [3.721, 3.874, 9.718], [5.545, 0.942, 9.647], [0.318, 7.854, 7.791], [0.245, 6.421, 8.565], [2.678, 8.148, 11.881], [8.157, 9.908, 6.257], [2.328, 6.38, 13.792], [4.162, 3.597, 8.244], [9.641, 10.062, 12.424], [4.32, 3.015, 13.504], [7.372, 3.883, 5.662], [3.384, 2.216, 7.845], [7.768, 0.681, 8.398], [3.17, 9.232, 7.149], [5.41, 7.195, 6.39], [0.633, 3.735, 13.784], [4.842, 5.651, 11.16], [1.922, 6.785, 12.286], [5.585, 6.609, 7.905], [2.811, 0.039, 6.256], [1.55, 10.006, 10.524], [9.612, 7.793, 6.671], [8.996, 4.578, 7.546], [4.389, 8.449, 6.458], [5.712, 3.369, 7.758], [2.227, 5.575, 11.222], [4.381, 10.526, 22.938], [9.983, 6.991, 17.448], [5.853, 10.527, 21.553], [3.255, 10.51, 19.234], [3.088, 8.784, 23.31], [8.373, 7.025, 21.358], [8.387, 1.494, 15.368], [7.222, 8.83, 19.676], [0.778, 1.738, 17.821], [8.376, 3.526, 21.359], [1.912, 8.812, 19.727], [4.381, 3.527, 22.94], [6.965, 5.279, 21.844], [2.041, 7.201, 17.585], [0.723, 5.465, 17.806], [5.848, 7.028, 21.55], [0.282, 1.776, 23.361], [0.281, 8.778, 23.363], [5.886, 1.879, 18.223], [9.832, 5.399, 19.408], [8.813, 3.567, 19.249], [5.509, 2.265, 16.343], [2.192, 5.225, 19.439], [3.128, 10.528, 21.352], [5.529, 8.775, 23.366], [4.382, 8.834, 19.423], [9.633, 3.526, 22.941], [4.826, 6.651, 18.461], [1.714, 5.281, 21.838], [1.851, 1.738, 19.714], [9.771, 1.684, 19.33], [10.391, 3.564, 17.854], [1.718, 1.779, 21.837], [0.597, 7.03, 21.548], [7.301, 7.126, 17.683], [6.968, 1.777, 21.846], [4.421, 1.662, 19.639], [7.273, 1.766, 19.747], [5.769, 8.682, 17.971], [8.673, 7.116, 19.175], [5.853, 3.528, 21.553], [7.342, 5.313, 19.718], [1.717, 8.779, 21.836], [0.602, 10.528, 21.547], [0.279, 5.278, 23.363], [5.526, 5.278, 23.366], [7.494, 3.525, 17.717], [3.245, 3.312, 19.278], [9.631, 7.027, 22.94], [8.379, 10.521, 21.36], [5.016, 3.824, 18.634], [5.584, 6.828, 13.848], [5.804, 5.255, 16.072], [8.603, 10.544, 19.289], [3.126, 3.529, 21.356], [9.636, 10.525, 22.939], [8.339, 5.279, 23.314], [8.342, 1.779, 23.315], [0.644, 8.766, 17.415], [3.086, 5.283, 23.309], [7.307, 0.182, 17.622], [4.444, 1.459, 13.839], [6.966, 8.777, 21.843], [3.121, 7.036, 21.354], [0.6, 3.529, 21.548], [3.089, 1.78, 23.309], [4.378, 7.029, 22.938], [5.529, 1.777, 23.366], [3.127, 7.203, 19.287], [1.93, 10.46, 17.664], [8.339, 8.776, 23.316], [6.198, 5.287, 17.974], [4.726, 0.107, 17.71], [1.23, 1.944, 15.601], [0.275, 0.179, 14.28], [8.217, 9.28, 15.562], [1.994, 10.445, 13.13], [8.356, 5.183, 14.966], [8.234, 7.171, 13.1], [8.996, 8.018, 11.438], [9.741, 8.894, 19.093], [0.284, 7.007, 12.133], [6.541, 5.699, 12.308], [8.544, 4.649, 11.891], [7.121, 3.418, 15.312], [5.16, 8.142, 16.219], [3.666, 1.209, 15.818], [9.873, 5.417, 13.499], [7.29, 7.226, 15.199], [0.722, 9.078, 15.544], [4.065, 6.443, 15.154], [2.658, 2.631, 17.54]]}, "notes_on_the_results": {"known_limit": "Where our DFT code holds a lanthanide's 4f shell in the core, it uses pslibrary's PAW files with an added f projector. That projector was set by agreement with VASP, so a repeat in VASP isn't wholly independent. "}, "run_times": ["melt and quench of 2 cells with the learned potential PET-MAD, 64 runs (164 atoms): 2,476 to 5,236 s each on 4 vCPUs (AMD EPYC, Intel Xeon).", "r²SCAN relaxation in VASP, 128 runs (164 atoms): 1,748 to 6,874 s each on 16 vCPUs (AMD EPYC, Intel Xeon).", "HSE06 single point in VASP, 4 runs (164 atoms): 1,313 to 2,103 s each on 16 vCPUs (AMD EPYC, Intel Xeon)."]}